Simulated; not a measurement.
{"material": "amorphous Zn₀.₆Ba₀.₄O₁ on GaN", "family": "amorphous insulators on GaN and silicon carbide", "design": {"channel": "GaN", "host": "Zn", "guest": "Ba", "share": 0.4, "nitrogen": 0}, "what": "one periodic stack of amorphous Zn₀.₆Ba₀.₄O₁ and GaN(0001), with two interfaces", "formula": "Ba24Ga120Zn36H18N120O69", "method": "Quenched from the melt with the learned potential PET-MAD, and partly relaxed in r²SCAN with the channel's inner planes held. The barriers use this stack's line-up, HSE06 edges for the channel, and dielectric-dependent PBE0 edges for the vibrating glass. The channel is two mirrored halves, whose backs are capped with hydrogen and face each other across a gap.", "check_against_measurements": {"summary": "Barriers for holes were compared with 18 photoemission values from three groups, mostly of simple oxides on GaN. A change of insulator within one group's values was 0.63 eV off, against 1.03 eV for predicting no change, but among the metal oxides alone it was hardly better than predicting no change. Barriers for electrons failed the same check (1.6 eV off, no better than no change), and oxynitrides, the interface's own dipole and the other properties are unchecked.", "properties": {"barrier for holes": {"bar": "missed, with an error in a change of 0.63 eV, where 0.5 was allowed and predicting no change gives 1.03", "least_change_taken_as_resolved": "0.65 eV"}}, "failed": {"barrier for electrons": "an error in a change of 1.63 eV, against a bar of 0.50 and 1.60 for predicting no change"}}, "known_limit": "Against 12 measured cases on GaN and SiC, ten of this method's conduction edges were within about 0.8 eV, as often high as low. MgO's was about 3 eV too low, and that of an oxide of Al and Ti 1.5 eV too high. So a change in the barrier for electrons between insulators was no better than predicting none.", "caveats": ["By our own rule, a cell is partly crystallised if its cations' strongest Bragg peak is over half a perfect crystal's. Glassy ones have 0.15 to 0.4 of it, and some lie between.", "The hybrid's gaps of these glasses can miss those of real films by about 2 eV either way. Silica's is 9.9 eV against a measured 8.9 (Afanas'ev and Stesmans, 2000), and MgO's barriers on GaN are 2.3 eV for holes and 0.1 for electrons, against a measured 1.2 and 2.8 (Supardan and colleagues, 2019)."], "against_photoemission": "This very pair wasn't compared. In the check's ZnO on GaN, the barrier for holes is 0.71 eV below one group's measured value. This design may miss by another amount.", "quench_ps": 13.8, "partly_crystallised": false, "strongest_bragg_peak_of_the_cations": 0.176, "barriers_ev": {"electrons": 0.352, "holes": 0.49}, "r2scan_gap_at_one_k_point_ev": 1.939, "largest_force_left_ev_angstrom": 0.094, "structure_from_learned_potential": {"lattice_angstrom": [[9.567, 5.524, 0.0], [-9.567, 5.524, 0.0], [0.0, 0.0, 51.682]], "sites_fractional": [["Ga", 0.9977, 0.5001, 0.5419], ["Ga", 0.1622, 0.832, 0.5431], ["Ga", 0.9994, 0.9995, 0.5428], ["Ga", 0.168, 0.3357, 0.5431], ["Ga", 0.334, 0.6747, 0.545], ["Ga", 0.3329, 0.1684, 0.5442], ["Ga", 0.4976, 0.5002, 0.5329], ["Ga", 0.6662, 0.8385, 0.5457], ["Ga", 0.5033, 0.0045, 0.5437], ["Ga", 0.6674, 0.3384, 0.5439], ["Ga", 0.83, 0.6646, 0.5436], ["Ga", 0.8364, 0.1696, 0.5439], ["N", 0.1678, 0.6692, 0.5305], ["N", 0.3325, 0.0007, 0.5313], ["N", 0.1669, 0.1679, 0.5309], ["N", 0.3326, 0.5065, 0.5301], ["N", 0.5012, 0.8363, 0.5315], ["N", 0.4981, 0.3326, 0.5298], ["N", 0.665, 0.6708, 0.5307], ["N", 0.8321, 0.9998, 0.5311], ["N", 0.6692, 0.1712, 0.5309], ["N", 0.8314, 0.5019, 0.5299], ["N", 0.9966, 0.8318, 0.5305], ["N", 0.0016, 0.3333, 0.5302], ["Ga", 0.1671, 0.6674, 0.4929], ["Ga", 0.3333, 0.9996, 0.4933], ["Ga", 0.1668, 0.1666, 0.4931], ["Ga", 0.3298, 0.5011, 0.4918], ["Ga", 0.5003, 0.8337, 0.4935], ["Ga", 0.5, 0.3298, 0.4917], ["Ga", 0.6701, 0.671, 0.4921], ["Ga", 0.8331, 0.0003, 0.4933], ["Ga", 0.6673, 0.167, 0.4933], ["Ga", 0.833, 0.5001, 0.4927], ["Ga", 0.0001, 0.8333, 0.4929], ["Ga", 0.9994, 0.3326, 0.4928], ["N", 0.0, 0.5, 0.4802], ["N", 0.1667, 0.8333, 0.4802], ["N", 0.0, 0.0, 0.4802], ["N", 0.1667, 0.3333, 0.4802], ["N", 0.3333, 0.6667, 0.4802], ["N", 0.3333, 0.1667, 0.4802], ["N", 0.5, 0.5, 0.4802], ["N", 0.6667, 0.8333, 0.4802], ["N", 0.5, 0.0, 0.4802], ["N", 0.6667, 0.3333, 0.4802], ["N", 0.8333, 0.6667, 0.4802], ["N", 0.8333, 0.1667, 0.4802], ["Ga", 0.0, 0.5, 0.4424], ["Ga", 0.1667, 0.8333, 0.4424], ["Ga", 0.0, 0.0, 0.4424], ["Ga", 0.1667, 0.3333, 0.4424], ["Ga", 0.3333, 0.6667, 0.4424], ["Ga", 0.3333, 0.1667, 0.4424], ["Ga", 0.5, 0.5, 0.4424], ["Ga", 0.6667, 0.8333, 0.4424], ["Ga", 0.5, 0.0, 0.4424], ["Ga", 0.6667, 0.3333, 0.4424], ["Ga", 0.8333, 0.6667, 0.4424], ["Ga", 0.8333, 0.1667, 0.4424], ["N", 0.1667, 0.6667, 0.43], ["N", 0.3333, 1.0, 0.43], ["N", 0.1667, 0.1667, 0.43], ["N", 0.3333, 0.5, 0.43], ["N", 0.5, 0.8333, 0.43], ["N", 0.5, 0.3333, 0.43], ["N", 0.6667, 0.6667, 0.43], ["N", 0.8333, 1.0, 0.43], ["N", 0.6667, 0.1667, 0.43], ["N", 0.8333, 0.5, 0.43], ["N", 0.0, 0.8333, 0.43], ["N", 1.0, 0.3333, 0.43], ["Ga", 0.1667, 0.6667, 0.3921], ["Ga", 0.3333, 1.0, 0.3921], ["Ga", 0.1667, 0.1667, 0.3921], ["Ga", 0.3333, 0.5, 0.3921], ["Ga", 0.5, 0.8333, 0.3921], ["Ga", 0.5, 0.3333, 0.3921], ["Ga", 0.6667, 0.6667, 0.3921], ["Ga", 0.8333, 1.0, 0.3921], ["Ga", 0.6667, 0.1667, 0.3921], ["Ga", 0.8333, 0.5, 0.3921], ["Ga", 0.0, 0.8333, 0.3921], ["Ga", 1.0, 0.3333, 0.3921], ["N", 0.0, 0.5, 0.3797], ["N", 0.1667, 0.8333, 0.3797], ["N", 0.0, 0.0, 0.3797], ["N", 0.1667, 0.3333, 0.3797], ["N", 0.3333, 0.6667, 0.3797], ["N", 0.3333, 0.1667, 0.3797], ["N", 0.5, 0.5, 0.3797], ["N", 0.6667, 0.8333, 0.3797], ["N", 0.5, 0.0, 0.3797], ["N", 0.6667, 0.3333, 0.3797], ["N", 0.8333, 0.6667, 0.3797], ["N", 0.8333, 0.1667, 0.3797], ["Ga", 0.0, 0.5, 0.3419], ["Ga", 0.1667, 0.8333, 0.3419], ["Ga", 0.0, 0.0, 0.3419], ["Ga", 0.1667, 0.3333, 0.3419], ["Ga", 0.3333, 0.6667, 0.3419], ["Ga", 0.3333, 0.1667, 0.3419], ["Ga", 0.5, 0.5, 0.3419], ["Ga", 0.6667, 0.8333, 0.3419], ["Ga", 0.5, 0.0, 0.3419], ["Ga", 0.6667, 0.3333, 0.3419], ["Ga", 0.8333, 0.6667, 0.3419], ["Ga", 0.8333, 0.1667, 0.3419], ["N", 0.1667, 0.6667, 0.3295], ["N", 0.3333, 1.0, 0.3295], ["N", 0.1667, 0.1667, 0.3295], ["N", 0.3333, 0.5, 0.3295], ["N", 0.5, 0.8333, 0.3295], ["N", 0.5, 0.3333, 0.3295], ["N", 0.6667, 0.6667, 0.3295], ["N", 0.8333, 1.0, 0.3295], ["N", 0.6667, 0.1667, 0.3295], ["N", 0.8333, 0.5, 0.3295], ["N", 0.0, 0.8333, 0.3295], ["N", 1.0, 0.3333, 0.3295], ["H", 0.3333, 1.0, 0.3098], ["H", 0.1667, 0.1667, 0.3098], ["H", 0.3333, 0.5, 0.3098], ["H", 0.5, 0.8333, 0.3098], ["H", 0.6667, 0.6667, 0.3098], ["H", 0.6667, 0.1667, 0.3098], ["H", 0.8333, 0.5, 0.3098], ["H", 0.0, 0.8333, 0.3098], ["H", 1.0, 0.3333, 0.3098], ["Ga", 0.0027, 0.4984, 0.9981], ["Ga", 0.1682, 0.8314, 0.0114], ["Ga", 0.0045, 0.0043, 0.9978], ["Ga", 0.1707, 0.3358, 0.9962], ["Ga", 0.345, 0.6931, 0.9998], ["Ga", 0.3339, 0.1642, 0.0003], ["Ga", 0.5025, 0.5039, 0.0066], ["Ga", 0.6656, 0.822, 0.9983], ["Ga", 0.4889, 0.9835, 0.0014], ["Ga", 0.6686, 0.3374, 0.998], ["Ga", 0.8396, 0.6649, 0.9982], ["Ga", 0.8211, 0.153, 0.9965], ["N", 0.1678, 0.6624, 0.0138], ["N", 0.3346, 0.0011, 0.015], ["N", 0.1694, 0.171, 0.0118], ["N", 0.3348, 0.511, 0.0099], ["N", 0.5144, 0.8355, 0.0152], ["N", 0.4994, 0.3336, 0.0125], ["N", 0.6753, 0.6635, 0.0132], ["N", 0.8329, 0.9927, 0.0107], ["N", 0.6574, 0.1626, 0.0104], ["N", 0.8376, 0.4993, 0.0121], ["N", 0.0012, 0.8356, 0.0126], ["N", 0.9975, 0.3261, 0.0096], ["Ga", 0.1661, 0.6618, 0.0516], ["Ga", 0.3369, 0.0034, 0.0522], ["Ga", 0.1663, 0.1672, 0.0494], ["Ga", 0.3309, 0.5006, 0.0499], ["Ga", 0.5023, 0.8336, 0.0514], ["Ga", 0.5008, 0.3319, 0.0507], ["Ga", 0.6697, 0.6688, 0.0509], ["Ga", 0.8328, 0.9994, 0.0489], ["Ga", 0.6666, 0.1667, 0.049], ["Ga", 0.8341, 0.5001, 0.0495], ["Ga", 0.9961, 0.834, 0.0509], ["Ga", 0.999, 0.3312, 0.0484], ["N", 0.0, 0.5, 0.0626], ["N", 0.1667, 0.8333, 0.0626], ["N", 0.0, 0.0, 0.0626], ["N", 0.1667, 0.3333, 0.0626], ["N", 0.3333, 0.6667, 0.0626], ["N", 0.3333, 0.1667, 0.0626], ["N", 0.5, 0.5, 0.0626], ["N", 0.6667, 0.8333, 0.0626], ["N", 0.5, 0.0, 0.0626], ["N", 0.6667, 0.3333, 0.0626], ["N", 0.8333, 0.6667, 0.0626], ["N", 0.8333, 0.1667, 0.0626], ["Ga", 0.0, 0.5, 0.1005], ["Ga", 0.1667, 0.8333, 0.1005], ["Ga", 0.0, 0.0, 0.1005], ["Ga", 0.1667, 0.3333, 0.1005], ["Ga", 0.3333, 0.6667, 0.1005], ["Ga", 0.3333, 0.1667, 0.1005], ["Ga", 0.5, 0.5, 0.1005], ["Ga", 0.6667, 0.8333, 0.1005], ["Ga", 0.5, 0.0, 0.1005], ["Ga", 0.6667, 0.3333, 0.1005], ["Ga", 0.8333, 0.6667, 0.1005], ["Ga", 0.8333, 0.1667, 0.1005], ["N", 0.1667, 0.6667, 0.1129], ["N", 0.3333, 1.0, 0.1129], ["N", 0.1667, 0.1667, 0.1129], ["N", 0.3333, 0.5, 0.1129], ["N", 0.5, 0.8333, 0.1129], ["N", 0.5, 0.3333, 0.1129], ["N", 0.6667, 0.6667, 0.1129], ["N", 0.8333, 1.0, 0.1129], ["N", 0.6667, 0.1667, 0.1129], ["N", 0.8333, 0.5, 0.1129], ["N", 0.0, 0.8333, 0.1129], ["N", 1.0, 0.3333, 0.1129], ["Ga", 0.1667, 0.6667, 0.1508], ["Ga", 0.3333, 1.0, 0.1508], ["Ga", 0.1667, 0.1667, 0.1508], ["Ga", 0.3333, 0.5, 0.1508], ["Ga", 0.5, 0.8333, 0.1508], ["Ga", 0.5, 0.3333, 0.1508], ["Ga", 0.6667, 0.6667, 0.1508], ["Ga", 0.8333, 1.0, 0.1508], ["Ga", 0.6667, 0.1667, 0.1508], ["Ga", 0.8333, 0.5, 0.1508], ["Ga", 0.0, 0.8333, 0.1508], ["Ga", 1.0, 0.3333, 0.1508], ["N", 0.0, 0.5, 0.1631], ["N", 0.1667, 0.8333, 0.1631], ["N", 0.0, 0.0, 0.1631], ["N", 0.1667, 0.3333, 0.1631], ["N", 0.3333, 0.6667, 0.1631], ["N", 0.3333, 0.1667, 0.1631], ["N", 0.5, 0.5, 0.1631], ["N", 0.6667, 0.8333, 0.1631], ["N", 0.5, 0.0, 0.1631], ["N", 0.6667, 0.3333, 0.1631], ["N", 0.8333, 0.6667, 0.1631], ["N", 0.8333, 0.1667, 0.1631], ["Ga", 0.0, 0.5, 0.201], ["Ga", 0.1667, 0.8333, 0.201], ["Ga", 0.0, 0.0, 0.201], ["Ga", 0.1667, 0.3333, 0.201], ["Ga", 0.3333, 0.6667, 0.201], ["Ga", 0.3333, 0.1667, 0.201], ["Ga", 0.5, 0.5, 0.201], ["Ga", 0.6667, 0.8333, 0.201], ["Ga", 0.5, 0.0, 0.201], ["Ga", 0.6667, 0.3333, 0.201], ["Ga", 0.8333, 0.6667, 0.201], ["Ga", 0.8333, 0.1667, 0.201], ["N", 0.1667, 0.6667, 0.2134], ["N", 0.3333, 1.0, 0.2134], ["N", 0.1667, 0.1667, 0.2134], ["N", 0.3333, 0.5, 0.2134], ["N", 0.5, 0.8333, 0.2134], ["N", 0.5, 0.3333, 0.2134], ["N", 0.6667, 0.6667, 0.2134], ["N", 0.8333, 1.0, 0.2134], ["N", 0.6667, 0.1667, 0.2134], ["N", 0.8333, 0.5, 0.2134], ["N", 0.0, 0.8333, 0.2134], ["N", 1.0, 0.3333, 0.2134], ["H", 0.3333, 1.0, 0.2331], ["H", 0.1667, 0.1667, 0.2331], ["H", 0.3333, 0.5, 0.2331], ["H", 0.5, 0.8333, 0.2331], ["H", 0.6667, 0.6667, 0.2331], ["H", 0.6667, 0.1667, 0.2331], ["H", 0.8333, 0.5, 0.2331], ["H", 0.0, 0.8333, 0.2331], ["H", 1.0, 0.3333, 0.2331], ["O", 0.7054, 0.2185, 0.6287], ["Zn", 0.1578, 0.179, 0.8887], ["O", 0.204, 0.3633, 0.5779], ["Ba", 0.9449, 0.2813, 0.648], ["O", 0.5796, 0.8572, 0.8278], ["O", 0.8088, 0.6611, 0.5787], ["O", 0.3568, 0.9251, 0.915], ["O", 0.6895, 0.1896, 0.7997], ["Zn", 0.8539, 0.5207, 0.9483], ["O", 0.0271, 0.7357, 0.8542], ["O", 0.8977, 0.498, 0.913], ["Zn", 0.5418, 0.359, 0.8592], ["Ba", 0.548, 0.9914, 0.8675], ["Zn", 0.1539, 0.4913, 0.591], ["Zn", 0.2773, 0.1051, 0.8358], ["Zn", 0.22, 0.8078, 0.8414], ["O", 0.0655, 0.9363, 0.6794], ["Zn", 0.9503, 0.1791, 0.7125], ["O", 0.4487, 0.6955, 0.6506], ["O", 0.587, 0.4236, 0.8927], ["O", 0.7571, 0.512, 0.7457], ["O", 0.8411, 0.9852, 0.7144], ["Zn", 0.2449, 0.5581, 0.6481], ["O", 0.7749, 0.1109, 0.9626], ["Zn", 0.2737, 0.9197, 0.7847], ["Zn", 0.9261, 0.675, 0.762], ["O", 0.8325, 0.1598, 0.5798], ["Ba", 0.5291, 0.577, 0.5966], ["O", 0.6744, 0.3807, 0.9638], ["Zn", 0.2244, 0.4815, 0.7047], ["O", 0.2925, 0.6876, 0.8561], ["Ba", 0.2302, 0.8321, 0.6699], ["O", 0.8692, 0.6899, 0.9632], ["O", 0.4095, 0.3474, 0.7698], ["O", 0.9938, 0.9904, 0.5787], ["O", 0.9795, 0.4564, 0.8171], ["O", 0.7659, 0.6684, 0.6931], ["Zn", 0.6827, 0.1932, 0.5907], ["Ba", 0.5231, 0.2166, 0.9286], ["O", 0.2698, 0.3956, 0.6391], ["Ba", 0.5562, 0.8022, 0.6978], ["Zn", 0.2229, 0.7452, 0.6024], ["O", 0.0353, 0.2481, 0.8883], ["Ba", 0.8377, 0.8428, 0.9301], ["Zn", 0.3896, 0.711, 0.8217], ["Zn", 0.7983, 0.2862, 0.8301], ["O", 0.6606, 0.3447, 0.5788], ["Zn", 0.9006, 0.5796, 0.8333], ["O", 0.1067, 0.074, 0.8563], ["Ba", 0.9478, 0.2975, 0.9321], ["Zn", 0.4411, 0.5134, 0.6581], ["O", 0.1196, 0.5122, 0.678], ["Zn", 0.964, 0.9372, 0.6506], ["O", 0.4284, 0.4979, 0.6966], ["Ba", 0.1372, 0.3858, 0.8409], ["O", 0.2078, 0.3426, 0.961], ["O", 0.3617, 0.5333, 0.8115], ["Zn", 0.7672, 0.6577, 0.6561], ["Ba", 0.1385, 0.6669, 0.8947], ["O", 0.1247, 0.5763, 0.6234], ["Zn", 0.7559, 0.3838, 0.8887], ["Zn", 0.9683, 0.8183, 0.5941], ["O", 0.3363, 0.1315, 0.9661], ["Ba", 0.5901, 0.6793, 0.8634], ["Zn", 0.8995, 0.0845, 0.8684], ["Ba", 0.4722, 0.5213, 0.9361], ["O", 0.0276, 0.0088, 0.9624], ["Ba", 0.5048, 0.229, 0.6444], ["O", 0.6648, 0.8353, 0.5818], ["O", 0.1211, 0.2424, 0.7985], ["Zn", 0.2305, 0.7512, 0.7399], ["Ba", 0.8521, 0.5067, 0.6102], ["O", 0.9094, 0.6661, 0.7997], ["Ba", 0.1716, 0.1862, 0.6094], ["O", 0.2203, 0.0361, 0.8009], ["O", 0.2576, 0.7692, 0.8053], ["O", 0.2753, 0.9304, 0.7486], ["O", 0.3396, 0.1727, 0.5796], ["Zn", 0.567, 0.4502, 0.6966], ["Ba", 0.9642, 0.9591, 0.8113], ["O", 0.8356, 0.1385, 0.8392], ["O", 0.6952, 0.1896, 0.8986], ["Zn", 0.6911, 0.0173, 0.8069], ["Zn", 0.1984, 0.1706, 0.9493], ["Ba", 0.9018, 0.4892, 0.7084], ["O", 0.0607, 0.6019, 0.7567], ["O", 0.318, 0.9235, 0.6249], ["O", 0.8368, 0.2404, 0.6952], ["O", 0.602, 0.5111, 0.641], ["O", 0.5096, 0.017, 0.5795], ["Zn", 0.9948, 0.8732, 0.8719], ["Ba", 0.1646, 0.8579, 0.9516], ["Zn", 0.788, 0.9066, 0.7504], ["O", 0.7441, 0.4092, 0.8491], ["O", 0.0228, 0.5257, 0.9634], ["O", 0.3315, 0.6746, 0.5811], ["O", 0.9241, 0.8271, 0.7435], ["Ba", 0.5581, 0.9208, 0.624], ["O", 0.8276, 0.8891, 0.8757], ["Ba", 0.3834, 0.5605, 0.7605], ["O", 0.6375, 0.3369, 0.688], ["Zn", 0.2584, 0.9972, 0.8951], ["Zn", 0.6449, 0.1609, 0.69], ["O", 0.4207, 0.3034, 0.832], ["Zn", 0.9304, 0.8716, 0.7062], ["Zn", 0.8368, 0.9985, 0.594], ["O", 0.9985, 0.4969, 0.5765], ["Zn", 0.3384, 0.0106, 0.5912], ["O", 0.3213, 0.9936, 0.8593], ["O", 0.4948, 0.0045, 0.6767], ["Ba", 0.6327, 0.3817, 0.7884], ["O", 0.6058, 0.7459, 0.966], ["O", 0.1155, 0.3179, 0.7278], ["Zn", 0.7153, 0.6446, 0.7327], ["O", 0.0639, 0.863, 0.9063], ["O", 0.9191, 0.7635, 0.6321], ["Ba", 0.2122, 0.1318, 0.7509], ["O", 0.8174, 0.0144, 0.7801], ["Zn", 0.3223, 0.3396, 0.8027], ["Ba", 0.9509, 0.2814, 0.7746], ["Zn", 0.0722, 0.6186, 0.7945], ["O", 0.3751, 0.8409, 0.9753], ["O", 0.5422, 0.7164, 0.908], ["O", 0.2725, 0.1715, 0.9137], ["O", 0.898, 0.0357, 0.6315], ["O", 0.6175, 0.7331, 0.743], ["O", 0.3141, 0.6734, 0.7204], ["Ba", 0.5573, 0.9125, 0.9372], ["O", 0.1504, 0.8373, 0.5795]]}, "structure_after_r2scan": {"lattice_angstrom": [[9.567, 5.524, 0.0], [-9.567, 5.524, 0.0], [0.0, 0.0, 51.682]], "sites_fractional": [["Ga", 0.9974, 0.4992, 0.5419], ["Ga", 0.1615, 0.8311, 0.5432], ["Ga", 0.9988, 0.9985, 0.5429], ["Ga", 0.1675, 0.3348, 0.5434], ["Ga", 0.3331, 0.6737, 0.545], ["Ga", 0.3325, 0.1675, 0.5442], ["Ga", 0.4975, 0.4995, 0.5334], ["Ga", 0.6655, 0.8374, 0.5455], ["Ga", 0.5028, 0.0033, 0.5437], ["Ga", 0.6675, 0.337, 0.5437], ["Ga", 0.8293, 0.6634, 0.5435], ["Ga", 0.836, 0.1685, 0.5437], ["N", 0.1674, 0.6688, 0.5305], ["N", 0.332, 0.9998, 0.5314], ["N", 0.1665, 0.1672, 0.531], ["N", 0.3322, 0.5055, 0.5303], ["N", 0.5004, 0.8354, 0.5313], ["N", 0.498, 0.3319, 0.5299], ["N", 0.6647, 0.6701, 0.5306], ["N", 0.8319, 0.9989, 0.531], ["N", 0.6687, 0.1698, 0.5308], ["N", 0.8311, 0.5009, 0.5298], ["N", 0.9963, 0.8312, 0.5305], ["N", 0.0015, 0.3326, 0.5302], ["Ga", 0.167, 0.6674, 0.493], ["Ga", 0.3332, 0.9995, 0.4934], ["Ga", 0.1666, 0.1666, 0.4932], ["Ga", 0.3298, 0.501, 0.492], ["Ga", 0.5002, 0.8337, 0.4935], ["Ga", 0.4999, 0.3299, 0.4919], ["Ga", 0.6699, 0.6708, 0.4922], ["Ga", 0.833, 0.0002, 0.4933], ["Ga", 0.6673, 0.1668, 0.4932], ["Ga", 0.8331, 0.5001, 0.4927], ["Ga", 0.0, 0.8332, 0.4929], ["Ga", 0.9995, 0.3326, 0.4929], ["N", 0.0, 0.5, 0.4802], ["N", 0.1667, 0.8333, 0.4802], ["N", 0.0, 0.0, 0.4802], ["N", 0.1667, 0.3333, 0.4802], ["N", 0.3333, 0.6667, 0.4802], ["N", 0.3333, 0.1667, 0.4802], ["N", 0.5, 0.5, 0.4802], ["N", 0.6667, 0.8333, 0.4802], ["N", 0.5, 0.0, 0.4802], ["N", 0.6667, 0.3333, 0.4802], ["N", 0.8333, 0.6667, 0.4802], ["N", 0.8333, 0.1667, 0.4802], ["Ga", 0.0, 0.5, 0.4424], ["Ga", 0.1667, 0.8333, 0.4424], ["Ga", 0.0, 0.0, 0.4424], ["Ga", 0.1667, 0.3333, 0.4424], ["Ga", 0.3333, 0.6667, 0.4424], ["Ga", 0.3333, 0.1667, 0.4424], ["Ga", 0.5, 0.5, 0.4424], ["Ga", 0.6667, 0.8333, 0.4424], ["Ga", 0.5, 0.0, 0.4424], ["Ga", 0.6667, 0.3333, 0.4424], ["Ga", 0.8333, 0.6667, 0.4424], ["Ga", 0.8333, 0.1667, 0.4424], ["N", 0.1667, 0.6667, 0.43], ["N", 0.3333, 1.0, 0.43], ["N", 0.1667, 0.1667, 0.43], ["N", 0.3333, 0.5, 0.43], ["N", 0.5, 0.8333, 0.43], ["N", 0.5, 0.3333, 0.43], ["N", 0.6667, 0.6667, 0.43], ["N", 0.8333, 1.0, 0.43], ["N", 0.6667, 0.1667, 0.43], ["N", 0.8333, 0.5, 0.43], ["N", 0.0, 0.8333, 0.43], ["N", 1.0, 0.3333, 0.43], ["Ga", 0.1667, 0.6667, 0.3921], ["Ga", 0.3333, 1.0, 0.3921], ["Ga", 0.1667, 0.1667, 0.3921], ["Ga", 0.3333, 0.5, 0.3921], ["Ga", 0.5, 0.8333, 0.3921], ["Ga", 0.5, 0.3333, 0.3921], ["Ga", 0.6667, 0.6667, 0.3921], ["Ga", 0.8333, 1.0, 0.3921], ["Ga", 0.6667, 0.1667, 0.3921], ["Ga", 0.8333, 0.5, 0.3921], ["Ga", 0.0, 0.8333, 0.3921], ["Ga", 1.0, 0.3333, 0.3921], ["N", 0.0, 0.5, 0.3797], ["N", 0.1667, 0.8333, 0.3797], ["N", 0.0, 0.0, 0.3797], ["N", 0.1667, 0.3333, 0.3797], ["N", 0.3333, 0.6667, 0.3797], ["N", 0.3333, 0.1667, 0.3797], ["N", 0.5, 0.5, 0.3797], ["N", 0.6667, 0.8333, 0.3797], ["N", 0.5, 0.0, 0.3797], ["N", 0.6667, 0.3333, 0.3797], ["N", 0.8333, 0.6667, 0.3797], ["N", 0.8333, 0.1667, 0.3797], ["Ga", 0.0, 0.5, 0.3419], ["Ga", 0.1667, 0.8333, 0.3419], ["Ga", 0.0, 0.0, 0.3419], ["Ga", 0.1667, 0.3333, 0.3419], ["Ga", 0.3333, 0.6667, 0.3419], ["Ga", 0.3333, 0.1667, 0.3419], ["Ga", 0.5, 0.5, 0.3419], ["Ga", 0.6667, 0.8333, 0.3419], ["Ga", 0.5, 0.0, 0.3419], ["Ga", 0.6667, 0.3333, 0.3419], ["Ga", 0.8333, 0.6667, 0.3419], ["Ga", 0.8333, 0.1667, 0.3419], ["N", 0.1667, 0.6667, 0.3295], ["N", 0.3333, 1.0, 0.3295], ["N", 0.1667, 0.1667, 0.3295], ["N", 0.3333, 0.5, 0.3295], ["N", 0.5, 0.8333, 0.3295], ["N", 0.5, 0.3333, 0.3295], ["N", 0.6667, 0.6667, 0.3295], ["N", 0.8333, 1.0, 0.3295], ["N", 0.6667, 0.1667, 0.3295], ["N", 0.8333, 0.5, 0.3295], ["N", 0.0, 0.8333, 0.3295], ["N", 1.0, 0.3333, 0.3295], ["H", 0.3333, 1.0, 0.3098], ["H", 0.1667, 0.1667, 0.3098], ["H", 0.3333, 0.5, 0.3098], ["H", 0.5, 0.8333, 0.3098], ["H", 0.6667, 0.6667, 0.3098], ["H", 0.6667, 0.1667, 0.3098], ["H", 0.8333, 0.5, 0.3098], ["H", 0.0, 0.8333, 0.3098], ["H", 1.0, 0.3333, 0.3098], ["Ga", 0.002, 0.4981, 0.9979], ["Ga", 0.1687, 0.8315, 0.0106], ["Ga", 0.0042, 0.0049, 0.9977], ["Ga", 0.1706, 0.336, 0.9962], ["Ga", 0.3447, 0.6927, 0.9994], ["Ga", 0.3338, 0.1643, 0.0002], ["Ga", 0.5028, 0.5054, 0.0059], ["Ga", 0.6646, 0.8216, 0.9983], ["Ga", 0.4895, 0.984, 0.0012], ["Ga", 0.6678, 0.3382, 0.9978], ["Ga", 0.839, 0.6653, 0.998], ["Ga", 0.8199, 0.1523, 0.9961], ["N", 0.1675, 0.6624, 0.0136], ["N", 0.335, 0.0012, 0.0148], ["N", 0.1695, 0.1712, 0.0118], ["N", 0.3347, 0.5111, 0.0101], ["N", 0.5135, 0.8355, 0.015], ["N", 0.499, 0.3346, 0.0123], ["N", 0.6755, 0.6642, 0.0133], ["N", 0.8324, 0.993, 0.0107], ["N", 0.6575, 0.1632, 0.0104], ["N", 0.8372, 0.4997, 0.012], ["N", 0.0017, 0.836, 0.0124], ["N", 0.9967, 0.3257, 0.0095], ["Ga", 0.1661, 0.662, 0.0513], ["Ga", 0.3366, 0.0032, 0.052], ["Ga", 0.1662, 0.1673, 0.0493], ["Ga", 0.331, 0.5008, 0.0497], ["Ga", 0.5023, 0.8337, 0.0513], ["Ga", 0.5007, 0.3323, 0.0504], ["Ga", 0.6696, 0.6687, 0.0507], ["Ga", 0.8327, 0.9993, 0.0487], ["Ga", 0.6665, 0.1668, 0.0489], ["Ga", 0.834, 0.5001, 0.0494], ["Ga", 0.9962, 0.834, 0.0506], ["Ga", 0.9988, 0.331, 0.0482], ["N", 0.0, 0.5, 0.0626], ["N", 0.1667, 0.8333, 0.0626], ["N", 0.0, 0.0, 0.0626], ["N", 0.1667, 0.3333, 0.0626], ["N", 0.3333, 0.6667, 0.0626], ["N", 0.3333, 0.1667, 0.0626], ["N", 0.5, 0.5, 0.0626], ["N", 0.6667, 0.8333, 0.0626], ["N", 0.5, 0.0, 0.0626], ["N", 0.6667, 0.3333, 0.0626], ["N", 0.8333, 0.6667, 0.0626], ["N", 0.8333, 0.1667, 0.0626], ["Ga", 0.0, 0.5, 0.1005], ["Ga", 0.1667, 0.8333, 0.1005], ["Ga", 0.0, 0.0, 0.1005], ["Ga", 0.1667, 0.3333, 0.1005], ["Ga", 0.3333, 0.6667, 0.1005], ["Ga", 0.3333, 0.1667, 0.1005], ["Ga", 0.5, 0.5, 0.1005], ["Ga", 0.6667, 0.8333, 0.1005], ["Ga", 0.5, 0.0, 0.1005], ["Ga", 0.6667, 0.3333, 0.1005], ["Ga", 0.8333, 0.6667, 0.1005], ["Ga", 0.8333, 0.1667, 0.1005], ["N", 0.1667, 0.6667, 0.1129], ["N", 0.3333, 1.0, 0.1129], ["N", 0.1667, 0.1667, 0.1129], ["N", 0.3333, 0.5, 0.1129], ["N", 0.5, 0.8333, 0.1129], ["N", 0.5, 0.3333, 0.1129], ["N", 0.6667, 0.6667, 0.1129], ["N", 0.8333, 1.0, 0.1129], ["N", 0.6667, 0.1667, 0.1129], ["N", 0.8333, 0.5, 0.1129], ["N", 0.0, 0.8333, 0.1129], ["N", 1.0, 0.3333, 0.1129], ["Ga", 0.1667, 0.6667, 0.1508], ["Ga", 0.3333, 1.0, 0.1508], ["Ga", 0.1667, 0.1667, 0.1508], ["Ga", 0.3333, 0.5, 0.1508], ["Ga", 0.5, 0.8333, 0.1508], ["Ga", 0.5, 0.3333, 0.1508], ["Ga", 0.6667, 0.6667, 0.1508], ["Ga", 0.8333, 1.0, 0.1508], ["Ga", 0.6667, 0.1667, 0.1508], ["Ga", 0.8333, 0.5, 0.1508], ["Ga", 0.0, 0.8333, 0.1508], ["Ga", 1.0, 0.3333, 0.1508], ["N", 0.0, 0.5, 0.1631], ["N", 0.1667, 0.8333, 0.1631], ["N", 0.0, 0.0, 0.1631], ["N", 0.1667, 0.3333, 0.1631], ["N", 0.3333, 0.6667, 0.1631], ["N", 0.3333, 0.1667, 0.1631], ["N", 0.5, 0.5, 0.1631], ["N", 0.6667, 0.8333, 0.1631], ["N", 0.5, 0.0, 0.1631], ["N", 0.6667, 0.3333, 0.1631], ["N", 0.8333, 0.6667, 0.1631], ["N", 0.8333, 0.1667, 0.1631], ["Ga", 0.0, 0.5, 0.201], ["Ga", 0.1667, 0.8333, 0.201], ["Ga", 0.0, 0.0, 0.201], ["Ga", 0.1667, 0.3333, 0.201], ["Ga", 0.3333, 0.6667, 0.201], ["Ga", 0.3333, 0.1667, 0.201], ["Ga", 0.5, 0.5, 0.201], ["Ga", 0.6667, 0.8333, 0.201], ["Ga", 0.5, 0.0, 0.201], ["Ga", 0.6667, 0.3333, 0.201], ["Ga", 0.8333, 0.6667, 0.201], ["Ga", 0.8333, 0.1667, 0.201], ["N", 0.1667, 0.6667, 0.2134], ["N", 0.3333, 1.0, 0.2134], ["N", 0.1667, 0.1667, 0.2134], ["N", 0.3333, 0.5, 0.2134], ["N", 0.5, 0.8333, 0.2134], ["N", 0.5, 0.3333, 0.2134], ["N", 0.6667, 0.6667, 0.2134], ["N", 0.8333, 1.0, 0.2134], ["N", 0.6667, 0.1667, 0.2134], ["N", 0.8333, 0.5, 0.2134], ["N", 0.0, 0.8333, 0.2134], ["N", 1.0, 0.3333, 0.2134], ["H", 0.3333, 1.0, 0.2331], ["H", 0.1667, 0.1667, 0.2331], ["H", 0.3333, 0.5, 0.2331], ["H", 0.5, 0.8333, 0.2331], ["H", 0.6667, 0.6667, 0.2331], ["H", 0.6667, 0.1667, 0.2331], ["H", 0.8333, 0.5, 0.2331], ["H", 0.0, 0.8333, 0.2331], ["H", 1.0, 0.3333, 0.2331], ["O", 0.7049, 0.2161, 0.6287], ["Zn", 0.1584, 0.1839, 0.889], ["O", 0.2024, 0.3609, 0.5782], ["Ba", 0.9423, 0.2745, 0.6496], ["O", 0.5774, 0.8613, 0.8274], ["O", 0.8065, 0.6572, 0.5784], ["O", 0.3524, 0.9229, 0.9147], ["O", 0.6897, 0.1944, 0.7991], ["Zn", 0.8511, 0.5199, 0.9481], ["O", 0.0241, 0.7383, 0.8542], ["O", 0.8957, 0.4957, 0.9129], ["Zn", 0.5383, 0.3589, 0.8599], ["Ba", 0.5471, 0.9972, 0.8664], ["Zn", 0.1523, 0.4889, 0.5915], ["Zn", 0.273, 0.1082, 0.836], ["Zn", 0.2172, 0.8117, 0.8415], ["O", 0.0569, 0.9259, 0.6789], ["Zn", 0.9421, 0.1725, 0.7129], ["O", 0.4463, 0.6851, 0.6491], ["O", 0.5842, 0.4167, 0.8936], ["O", 0.7503, 0.5077, 0.7457], ["O", 0.8333, 0.9782, 0.7133], ["Zn", 0.2405, 0.5544, 0.6483], ["O", 0.7698, 0.1078, 0.9624], ["Zn", 0.2696, 0.9228, 0.7847], ["Zn", 0.9174, 0.6722, 0.7624], ["O", 0.8319, 0.1576, 0.5794], ["Ba", 0.5248, 0.5797, 0.5978], ["O", 0.6704, 0.3806, 0.9637], ["Zn", 0.2143, 0.4789, 0.7051], ["O", 0.2899, 0.6915, 0.8562], ["Ba", 0.2256, 0.8248, 0.67], ["O", 0.8672, 0.6899, 0.963], ["O", 0.4057, 0.3495, 0.7698], ["O", 0.9918, 0.988, 0.5787], ["O", 0.9769, 0.4595, 0.8173], ["O", 0.7568, 0.6597, 0.6928], ["Zn", 0.6816, 0.189, 0.5909], ["Ba", 0.5216, 0.2086, 0.9288], ["O", 0.255, 0.385, 0.6401], ["Ba", 0.5498, 0.7932, 0.6976], ["Zn", 0.222, 0.7447, 0.6024], ["O", 0.0375, 0.2555, 0.888], ["Ba", 0.8353, 0.8447, 0.9297], ["Zn", 0.3865, 0.7152, 0.8218], ["Zn", 0.7968, 0.2883, 0.83], ["O", 0.6603, 0.3404, 0.5786], ["Zn", 0.8964, 0.5802, 0.8338], ["O", 0.1031, 0.078, 0.8565], ["Ba", 0.9432, 0.296, 0.9316], ["Zn", 0.4301, 0.4997, 0.6586], ["O", 0.114, 0.5141, 0.678], ["Zn", 0.9535, 0.9285, 0.6505], ["O", 0.4205, 0.4914, 0.6969], ["Ba", 0.1385, 0.3939, 0.841], ["O", 0.2073, 0.3435, 0.961], ["O", 0.364, 0.5386, 0.8119], ["Zn", 0.7556, 0.6485, 0.6559], ["Ba", 0.1331, 0.6678, 0.8944], ["O", 0.1236, 0.5766, 0.6233], ["Zn", 0.7533, 0.3806, 0.8888], ["Zn", 0.9641, 0.815, 0.594], ["O", 0.3333, 0.1292, 0.9661], ["Ba", 0.5904, 0.6864, 0.8624], ["Zn", 0.9014, 0.0907, 0.868], ["Ba", 0.4791, 0.5133, 0.9356], ["O", 0.0257, 0.0097, 0.9624], ["Ba", 0.4994, 0.2197, 0.6445], ["O", 0.6624, 0.8333, 0.5815], ["O", 0.12, 0.2486, 0.7984], ["Zn", 0.2246, 0.7512, 0.7401], ["Ba", 0.8485, 0.5017, 0.6101], ["O", 0.9009, 0.6651, 0.8001], ["Ba", 0.1694, 0.1825, 0.6098], ["O", 0.216, 0.0391, 0.801], ["O", 0.2528, 0.7719, 0.8055], ["O", 0.2705, 0.9319, 0.7486], ["O", 0.3384, 0.1722, 0.5796], ["Zn", 0.5599, 0.4441, 0.697], ["Ba", 0.9602, 0.9672, 0.8114], ["O", 0.8356, 0.141, 0.8384], ["O", 0.6957, 0.1868, 0.8991], ["Zn", 0.6894, 0.0211, 0.8063], ["Zn", 0.1974, 0.1715, 0.9492], ["Ba", 0.8948, 0.4867, 0.7085], ["O", 0.0546, 0.6022, 0.757], ["O", 0.3172, 0.9232, 0.6249], ["O", 0.8311, 0.2381, 0.6958], ["O", 0.5907, 0.4992, 0.6409], ["O", 0.5079, 0.0146, 0.5794], ["Zn", 0.9922, 0.8764, 0.8719], ["Ba", 0.1613, 0.8577, 0.9512], ["Zn", 0.7827, 0.9053, 0.75], ["O", 0.7406, 0.4078, 0.8495], ["O", 0.0199, 0.5245, 0.9633], ["O", 0.3297, 0.6727, 0.581], ["O", 0.9163, 0.8232, 0.7433], ["Ba", 0.5555, 0.9176, 0.6246], ["O", 0.8256, 0.8943, 0.8755], ["Ba", 0.378, 0.5616, 0.7609], ["O", 0.6261, 0.3268, 0.6884], ["Zn", 0.2564, 0.9995, 0.895], ["Zn", 0.6385, 0.1538, 0.6904], ["O", 0.4193, 0.3059, 0.8323], ["Zn", 0.9236, 0.8648, 0.706], ["Zn", 0.8339, 0.9957, 0.5939], ["O", 0.9987, 0.4963, 0.5763], ["Zn", 0.3375, 0.0102, 0.5912], ["O", 0.3187, 0.9973, 0.8592], ["O", 0.4926, 0.9964, 0.676], ["Ba", 0.6282, 0.3833, 0.7891], ["O", 0.6014, 0.7411, 0.9663], ["O", 0.1073, 0.3139, 0.7279], ["Zn", 0.708, 0.6403, 0.733], ["O", 0.0615, 0.8662, 0.9062], ["O", 0.9072, 0.7553, 0.6318], ["Ba", 0.2043, 0.134, 0.7521], ["O", 0.8152, 0.0181, 0.7791], ["Zn", 0.3212, 0.343, 0.803], ["Ba", 0.948, 0.2872, 0.7747], ["Zn", 0.0665, 0.6221, 0.7948], ["O", 0.3736, 0.8399, 0.9749], ["O", 0.5442, 0.7099, 0.908], ["O", 0.2731, 0.174, 0.9137], ["O", 0.8904, 0.0297, 0.6314], ["O", 0.6117, 0.7309, 0.7427], ["O", 0.3074, 0.6714, 0.7204], ["Ba", 0.5509, 0.903, 0.9363], ["O", 0.149, 0.8362, 0.5795]]}, "definitions": "The barrier for holes is the channel's valence edge less the insulator's, and that for electrons is the insulator's conduction edge less the channel's. By our own rule, the glass's valence edge passes over one filled level for every 20 anions, which in oxides usually puts it 0.2 to 0.7 eV under the highest, and with nitrogen can put it further. Its conduction edge passes over up to as many empty levels that are spread over fewer than ten atoms.", "run_times": ["r²SCAN and HSE06 on the channel's crystal (4 atoms): 11 s on 16 vCPUs (Intel Xeon).", "melt, quench and vibrations of the glass with PET-MAD, 6 runs (114 atoms): 1,185 to 1,468 s each on 4 vCPUs (AMD EPYC, Intel Xeon).", "r²SCAN relaxation of the glass in the DFT code, 6 runs (114 atoms): 325 to 1,140 s each on 16 vCPUs (Intel Xeon).", "levels of the glass in the DFT code, once with HSE06 and twice with dielectric-dependent PBE0, 6 runs (114 atoms): 638 to 1,813 s each on 16 vCPUs (Intel Xeon).", "melt and quench of the insulator on the channel with PET-MAD, 10 runs (297 atoms): 669 to 1,508 s each on 16 vCPUs (AMD EPYC, Intel Xeon).", "r²SCAN relaxation of the stack in the DFT code, 10 runs (387 atoms): 534 to 1,315 s each on 16 vCPUs (Intel Xeon)."]}